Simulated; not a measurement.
{"title": "The residual resistivity of Rh (fcc) with H between the sites, 2.9 for each 100 of all its sites", "composition, at.%": {"Rh": 97.2, "H": 2.8}, "the perfect crystal": "Rh (fcc), Fm-3m (225)", "series": ["The residual resistivity of Rh (fcc) with H between the sites", "The residual resistivity of Rh (fcc) with defects, about 3 for each 100 of all the crystal's sites", "The residual resistivity of conductors with H between the sites, about 3 for each 100 of all the crystal's sites"], "method": "The Kubo–Greenwood formula, summed by our own script on the levels and velocities of plane-wave PAW DFT in VASP 6.6.1, in r²SCAN, PBEsol and LDA, all on structures that PBEsol relaxed at 400 eV on 2×2×2 k-points. Each method has one self-consistent run on each cell, on 8 other inequivalent k-points, at 400 eV, with a Gaussian smearing of 0.1 eV and the PBE PAW datasets H and Rh. The runs have no spin, and no moments were tried. A periodic cell conducts perfectly by itself, so each one's conductivity, as a mean over directions, was summed with an added scattering rate η of 0.1 to 0.5 eV (a Lorentzian's half width), and fitted to 1/(ρ + aη) + cη. The result is the cells' mean ρ, and the extrapolation is our own. The atoms are at rest, so it leaves out phonons, as well as grain boundaries, surfaces, spin–orbit coupling and localisation beyond the cell.", "structures found by": "Three supercells of different shapes each had 208 Rh sites. In each, 6 H atoms were put at random, but at least 2.1 Å apart, on images of one place. That place is the lowest that the learned potential PET-MAD found for a lone one, by relaxing it from 3 holes and points between neighbours. Each cell was shaken and relaxed on PET-MAD, and PBEsol then relaxed its atoms and its cell. The disorder is frozen in, and wasn't annealed. We didn't calculate whether the crystal would hold so much, or would hold it in this form, so a real film may instead have other defects, clusters or a second phase.", "our tests": "We compared about 680 of our results with about 3 defects for each 100 sites, in PBEsol, with the dilute limit by another method and program, which they needn't match exactly. In hosts with ample carriers, about 530 defects with no spin gave a median of 0.99 times that limit, with four fifths between 0.78 and 1.22 times, and all between 0.3 and 2.5. Another 70 weak scatterers, whose limit is under 5 µΩ·cm, gave 0.8 to 2.3 times, and 34 that were run with spin 0.2 to 1.9. In semimetals and other hosts with few carriers, 46 gave 0.1 to 3.3 times. That leaves out the cases that we call unresolved and ten whose guests lay in another place, and no larger amount was compared. The functionals share these errors, so their spread is no bound on them.", "lab check": "This method narrowly passed its lab check on crystals. r²SCAN (or PBEsol, for three with moments) was off by a factor of 1.32 on average, where our limit for passing is 1.35, against the measured residual resistivities of 21 crystals with 2 to 26% of vacancies or solutes. It gave 0.6 to 1.3 times the measured value, but 3.5 times for one nitride whose perfect crystal is unstable. It put in the right order all ten pairs that differ only in amount, and whose measured values differ by over 20%. None had interstitials or exchanged atoms, and none was of NiAl, TiN, Ru, Mo, Rh or Ir.", "doubts": ["Some of these results are doubtful; see the notes after them."], "the methods' range, as % of their mean": 5, "each element's rough share of the states at the Fermi level within the atoms' spheres, in r²SCAN, %": {"Rh": 100, "H": 0}, "the first cell": {"vectors, Å": [[3.786, -9.45, 9.452], [3.783, -7.569, -11.35], [13.239, 5.67, 0.004]], "atoms, Å": [["H", 13.24, 0.0, -3.78], ["H", 17.02, -3.79, -3.78], ["H", 7.56, -11.35, -5.68], ["H", 11.34, -3.79, -9.45], ["H", 5.67, -7.57, 7.57], ["H", 5.67, -9.46, 1.89], ["Rh", 17.02, -3.79, -9.46], ["Rh", 17.02, -5.68, -7.57], ["Rh", 17.02, -7.58, -5.68], ["Rh", 15.13, -11.34, -3.79], ["Rh", 17.02, -9.46, -3.79], ["Rh", 18.91, -7.58, -3.78], ["Rh", 15.13, -13.24, -1.94], ["Rh", 17.03, -11.34, -1.9], ["Rh", 18.91, -9.46, -1.89], ["Rh", 11.35, -5.72, -9.46], ["Rh", 13.28, -3.79, -9.46], ["Rh", 15.13, -1.9, -9.46], ["Rh", 9.47, -9.45, -7.58], ["Rh", 11.35, -7.57, -7.56], ["Rh", 13.25, -5.69, -7.56], ["Rh", 15.13, -3.79, -7.57], ["Rh", 9.5, -11.34, -5.68], ["Rh", 11.36, -9.45, -5.68], ["Rh", 13.24, -7.57, -5.68], ["Rh", 15.12, -5.69, -5.68], ["Rh", 17.02, -3.79, -5.71], ["Rh", 9.47, -13.21, -3.78], ["Rh", 11.36, -11.34, -3.78], ["Rh", 13.24, -9.46, -3.79], ["Rh", 15.13, -7.57, -3.79], ["Rh", 17.02, -5.72, -3.78], ["Rh", 9.46, -15.13, -1.86], ["Rh", 11.36, -13.23, -1.89], ["Rh", 13.24, -11.34, -1.9], ["Rh", 15.13, -9.46, -1.9], ["Rh", 17.02, -7.57, -1.89], ["Rh", 15.13, -11.31, 0.0], ["Rh", 17.03, -9.46, 0.0], ["Rh", 18.92, -7.57, 0.0], ["Rh", 5.67, -7.57, -9.46], ["Rh", 7.57, -5.68, -9.46], ["Rh", 9.42, -3.79, -9.46], ["Rh", 5.67, -9.45, -7.58], ["Rh", 7.57, -7.57, -7.57], ["Rh", 9.45, -5.69, -7.56], ["Rh", 11.35, -3.79, -7.53], ["Rh", 13.25, -1.89, -7.56], ["Rh", 15.13, -0.01, -7.57], ["Rh", 5.64, -11.36, -5.68], ["Rh", 7.57, -9.42, -5.68], ["Rh", 9.47, -7.56, -5.67], ["Rh", 11.35, -5.68, -5.67], ["Rh", 13.24, -3.79, -5.68], ["Rh", 15.13, -1.89, -5.69], ["Rh", 7.57, -11.35, -3.75], ["Rh", 9.47, -9.45, -3.78], ["Rh", 11.35, -7.57, -3.78], ["Rh", 13.24, -5.68, -3.78], ["Rh", 15.09, -3.79, -3.78], ["Rh", 7.56, -13.24, -1.89], ["Rh", 9.46, -11.34, -1.89], ["Rh", 11.35, -9.45, -1.89], ["Rh", 13.24, -7.57, -1.89], ["Rh", 15.12, -5.69, -1.89], ["Rh", 17.02, -3.79, -1.85], ["Rh", 7.57, -15.13, 0.0], ["Rh", 9.46, -13.23, 0.0], ["Rh", 11.35, -11.34, 0.0], ["Rh", 13.24, -9.45, 0.0], ["Rh", 15.13, -7.57, 0.0], ["Rh", 17.02, -5.69, -0.01], ["Rh", 13.23, -11.34, 1.9], ["Rh", 15.13, -9.45, 1.89], ["Rh", 17.02, -7.57, 1.89], ["Rh", 3.79, -7.56, -7.57], ["Rh", 5.68, -5.67, -7.57], ["Rh", 7.56, -3.79, -7.56], ["Rh", 5.68, -7.56, -5.68], ["Rh", 7.57, -5.67, -5.67], ["Rh", 9.45, -3.79, -5.67], ["Rh", 11.34, -1.9, -5.68], ["Rh", 13.24, 0.0, -5.71], ["Rh", 5.71, -9.45, -3.78], ["Rh", 7.57, -7.56, -3.78], ["Rh", 9.46, -5.68, -3.78], ["Rh", 11.34, -3.79, -3.78], ["Rh", 13.24, -1.93, -3.78], ["Rh", 15.17, 0.0, -3.78], ["Rh", 5.68, -11.36, -1.89], ["Rh", 7.58, -9.45, -1.89], ["Rh", 9.46, -7.56, -1.89], ["Rh", 11.35, -5.68, -1.89], ["Rh", 13.23, -3.79, -1.88], ["Rh", 15.13, -1.89, -1.88], ["Rh", 7.58, -11.35, -0.01], ["Rh", 9.46, -9.45, 0.0], ["Rh", 11.35, -7.56, 0.0], ["Rh", 13.24, -5.68, 0.0], ["Rh", 15.12, -3.79, 0.0], ["Rh", 7.57, -13.24, 1.89], ["Rh", 9.46, -11.35, 1.89], ["Rh", 11.35, -9.45, 1.89], ["Rh", 13.24, -7.57, 1.89], ["Rh", 15.12, -5.68, 1.89], ["Rh", 16.98, -3.79, 1.89], ["Rh", 13.24, -9.45, 3.78], ["Rh", 15.12, -7.56, 3.78], ["Rh", 17.02, -5.68, 3.78], ["Rh", 3.79, -5.67, -5.68], ["Rh", 5.68, -3.78, -5.68], ["Rh", 7.57, -1.9, -5.67], ["Rh", 3.79, -7.52, -3.79], ["Rh", 5.68, -5.67, -3.78], ["Rh", 7.57, -3.78, -3.78], ["Rh", 9.45, -1.9, -3.78], ["Rh", 11.3, 0.0, -3.78], ["Rh", 13.24, 1.93, -3.78], ["Rh", 5.68, -7.55, -1.89], ["Rh", 7.57, -5.67, -1.89], ["Rh", 9.46, -3.79, -1.89], ["Rh", 11.34, -1.9, -1.88], ["Rh", 13.24, 0.0, -1.85], ["Rh", 5.68, -9.45, -0.04], ["Rh", 7.58, -7.55, -0.01], ["Rh", 9.46, -5.67, 0.0], ["Rh", 11.35, -3.79, 0.0], ["Rh", 13.24, -1.9, 0.01], ["Rh", 15.13, 0.0, 0.01], ["Rh", 5.68, -11.39, 1.88], ["Rh", 7.61, -9.45, 1.89], ["Rh", 9.47, -7.56, 1.89], ["Rh", 11.35, -5.67, 1.89], ["Rh", 13.24, -3.79, 1.89], ["Rh", 15.13, -1.89, 1.89], ["Rh", 7.58, -11.35, 3.78], ["Rh", 9.47, -9.45, 3.78], ["Rh", 11.35, -7.56, 3.78], ["Rh", 13.24, -5.67, 3.78], ["Rh", 15.12, -3.78, 3.78], ["Rh", 13.24, -7.56, 5.67], ["Rh", 15.12, -5.67, 5.67], ["Rh", 17.01, -3.79, 5.67], ["Rh", 5.68, -13.23, 3.77], ["Rh", 3.79, -3.78, -3.78], ["Rh", 5.68, -1.89, -3.78], ["Rh", 7.57, -0.01, -3.78], ["Rh", 3.79, -5.67, -1.89], ["Rh", 5.68, -3.78, -1.89], ["Rh", 7.57, -1.9, -1.89], ["Rh", 9.45, -0.01, -1.89], ["Rh", 11.34, 1.9, -1.88], ["Rh", 13.23, 3.78, -1.88], ["Rh", 3.78, -7.55, -0.01], ["Rh", 5.68, -5.66, -0.01], ["Rh", 7.57, -3.78, 0.0], ["Rh", 9.46, -1.9, 0.0], ["Rh", 11.34, 0.0, 0.01], ["Rh", 13.24, 1.89, 0.01], ["Rh", 5.68, -7.52, 1.88], ["Rh", 7.57, -5.67, 1.89], ["Rh", 9.46, -3.78, 1.89], ["Rh", 11.35, -1.89, 1.89], ["Rh", 13.24, 0.0, 1.89], ["Rh", 5.68, -9.46, 3.81], ["Rh", 7.58, -7.56, 3.78], ["Rh", 9.46, -5.67, 3.78], ["Rh", 11.35, -3.78, 3.78], ["Rh", 13.23, -1.89, 3.78], ["Rh", 15.12, -0.01, 3.77], ["Rh", 5.68, -11.35, 5.67], ["Rh", 7.58, -9.46, 5.67], ["Rh", 9.47, -7.56, 5.67], ["Rh", 11.35, -5.67, 5.67], ["Rh", 13.23, -3.78, 5.67], ["Rh", 15.12, -1.9, 5.67], ["Rh", 11.35, -7.57, 7.56], ["Rh", 13.24, -5.67, 7.56], ["Rh", 15.13, -3.79, 7.56], ["Rh", 1.9, -3.78, -1.88], ["Rh", 3.79, -1.9, -1.89], ["Rh", 5.68, -0.01, -1.89], ["Rh", 3.79, -3.78, 0.0], ["Rh", 5.68, -1.89, 0.0], ["Rh", 7.57, -0.01, 0.0], ["Rh", 9.46, 1.88, -0.01], ["Rh", 11.35, 3.78, 0.0], ["Rh", 3.78, -5.67, 1.88], ["Rh", 5.68, -3.78, 1.88], ["Rh", 7.57, -1.89, 1.89], ["Rh", 9.46, -0.01, 1.89], ["Rh", 11.35, 1.89, 1.89], ["Rh", 3.77, -7.56, 3.78], ["Rh", 5.68, -5.67, 3.77], ["Rh", 7.57, -3.78, 3.78], ["Rh", 9.46, -1.89, 3.78], ["Rh", 11.35, 0.0, 3.78], ["Rh", 5.68, -7.56, 5.63], ["Rh", 7.58, -5.67, 5.66], ["Rh", 9.46, -3.78, 5.67], ["Rh", 11.35, -1.89, 5.67], ["Rh", 5.68, -9.49, 7.56], ["Rh", 7.61, -7.56, 7.56], ["Rh", 9.46, -5.67, 7.56], ["Rh", 1.89, -1.89, 0.0], ["Rh", 3.79, -0.01, 0.01], ["Rh", 5.67, 1.88, 0.0], ["Rh", 1.89, -3.78, 1.89], ["Rh", 3.78, -1.89, 1.89], ["Rh", 5.67, 0.0, 1.89], ["Rh", 3.78, -3.78, 3.74], ["Rh", 3.78, -5.71, 5.66], ["Rh", 3.74, -7.57, 7.57], ["Rh", 17.02, -1.91, -11.34]]}, "notes_on_the_results": {"doubts": ["In r²SCAN, PBEsol and LDA a higher range of η moves the value by over 20%.", "The perfect crystal should give zero, but gives 0.31 µΩ·cm in r²SCAN, 0.33 µΩ·cm in PBEsol and 0.32 µΩ·cm in LDA, as the fit can take low transitions between a crystal's own bands for scattering. So the method may not resolve this value, which could be much too high."]}, "run_times": ["relaxations with the learned potential PET-MAD, and not DFT, 5 runs (59 to 214 atoms): 24 to 39 s each on 4 vCPUs (AMD EPYC).", "PBEsol relaxation, in VASP, 4 runs (208 to 214 atoms): 1,291 to 2,918 s each on 32 vCPUs (AMD EPYC, Intel Xeon).", "r²SCAN single point with optical matrix elements, in VASP, 6 runs (208 to 214 atoms): 2,583 to 4,167 s each on 32 vCPUs (AMD EPYC).", "PBEsol single point with optical matrix elements, in VASP, 6 runs (208 to 214 atoms): 1,540 to 3,238 s each on 32 vCPUs (AMD EPYC, Intel Xeon).", "LDA single point with optical matrix elements, in VASP, 6 runs (208 to 214 atoms): 1,987 to 3,843 s each on 32 vCPUs (AMD EPYC)."]}